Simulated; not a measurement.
{"formula": "CaMgNi2In4", "space_group": "Amm2", "property": "orbital make-up of the electronic states", "method": {"name": "r²SCAN, with Löwdin's projections of the states", "program": "our DFT code", "known_error": "In our tests on 61 crystals, our DFT code and VASP agreed within 0.05 eV on a centre and 1 point on a share nine times in ten, but another choice of orbitals often changes a share by 10 to 60% of itself, and typically moves a centre by 0.1 eV, or by 0.3 for an early metal's d and 0.7 for a metal's p."}, "notes": ["Our DFT code projects the states on free atoms' orbitals, made orthogonal by Löwdin's method, and our own script averages over energy, so counts and shares are approximate.", "A shell's centre is the mean energy of the middle 80% of its filled states, over all its element's atoms, and its marks are the means around their 10% and 90% points. Its count includes its share of the bonds, so a formally empty shell has one too.", "Energies are from the Fermi level, and states are counted down to −12 eV, or −17 for In 5s and In 5p. A shell may have gaps between its marks, so its centre is a mean and needn't be a level. Weight in a distant band can pull a mark far out, and the centre too.", "Densities of states are of both spins, and are converged to about 5%, except beside narrow peaks and in dips. Those at the Fermi level are averaged over about 0.1 eV, so beside a steep edge they take in its tail.", "The rest of the states lies in shells that aren't named, such as most elements' outer s, or in no orbital, as between the atoms. Most metals' empty p shells aren't projected on, so their neighbours' counts and shares take in part of that weight.", "The empty d shell of Ca is projected on for the shares, and not for the counts.", "The d shell of Ca is wide enough to take in part of the neighbours' states, so its weight at the Fermi level can be too high.", "These states are calculated without spin–orbit coupling, which would split In 5p."], "structure": {"cell": {"a": 7.537, "b": 4.262, "c": 10.046}, "sites": [["Ca", "2a", 0, 0, 0], ["Mg", "2b", 0.5, 0, 0.1245], ["Ni", "2a", 0, 0, 0.2815], ["Ni", "2b", 0.5, 0, 0.8486], ["In", "4c", 0.2038, 0, 0.7086], ["In", "4c", 0.3065, 0, 0.414]], "relaxed_in": "r²SCAN", "starting_structure": "a calculated one from the Open Quantum Materials Database"}, "values": {"filled_shells": {"Ni 3d": {"electrons_per_atom": 9.0, "centre_eV": -1.57, "lower_mark_eV": -2.5, "upper_mark_eV": -0.9}, "In 5s": {"electrons_per_atom": 1.2, "centre_eV": -5.79, "lower_mark_eV": -8.6, "upper_mark_eV": -1.9}, "In 5p": {"electrons_per_atom": 2.5, "centre_eV": -2.98, "lower_mark_eV": -6.8, "upper_mark_eV": -0.5}}, "states_at_the_fermi_level_per_eV_per_atom": 0.39, "mean_states_per_eV_per_atom_in_ranges_from_the_fermi_level": {"−1.5 to 0 eV": 0.97, "−0.3 to 0 eV": 0.45, "0 to 0.3 eV": 0.35, "0 to 1.5 eV": 0.31}, "shares_at_the_fermi_level_percent": {"In 5p": 47, "Ni 3d": 28, "Ca 3d": 9, "In 5s": 6, "the rest": 10}, "states_at_the_fermi_level_per_eV_per_atom_of_its_element": {"Ca 3d": 0.28, "Ni 3d": 0.45, "In 5s": 0.045, "In 5p": 0.37}}, "ground_state": {"method": "r²SCAN", "program": "our DFT code", "energy_above_hull_meV_per_atom": 51, "magnetic_order": "none"}, "notes_on_the_results": {"notes": ["Within 1.5 eV of the Fermi level the density of states, per eV and atom and averaged over about 0.1 eV, is highest (3.24) at the lower end of that range. Within 1.5 eV of the Fermi level it is lowest (0.25) at +1.10 eV."]}, "run_times": {"this_property": ["Our DFT code, r²SCAN single point with density of states, 2 runs (8 atoms, 405 k-points, 2,601-point k-mesh for the density of states): 70 to 77 s each on 16 vCPUs (Intel Xeon).", "Of these, the runs added for the analysis of the shells (methods run: r²SCAN) used 19 vCPU-minutes.", "Of these, the runs added for the analysis of the Fermi level (methods run: r²SCAN) used 21 vCPU-minutes.", "A calculation may also rest on runs that weren't added for it."]}}